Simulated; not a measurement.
{"formula": "Ti2TaPt3", "space_group": "Imma", "property": "magnetic ordering temperature, exchange couplings and magnons", "method": {"name": "r²SCAN linear response, with a classical Monte Carlo", "program": "The DFT code and UppASD 6.0.2"}, "notes": ["The spins are turned slightly, with all the electrons free to relax, and the energy is mapped on E = −Σ J e·e over pairs of unit vectors, so a positive J favours parallel spins.", "The model leaves out anisotropy, which can hold a collinear order against a small gain.", "The Curie–Weiss temperature is much rougher than an ordering temperature, and can have the wrong sign where couplings compete.", "A coupling's neighbours are the number of such pairs that an atom of its first site has, on average.", "An element's sites are numbered as they come in the structure.", "The values leave out spin–orbit coupling.", "The remaining notes are on the crystal's structure and ground state.", "r²SCAN can give a metal moments that are too large, or that the real one lacks, and can choose the wrong order."], "caution": "Some of these results are doubtful; see the notes after them.", "values": {"curie_temperature_K": null, "mean_field_temperature_K": null, "curie_weiss_temperature_K": 223, "model_keeps_the_order": false, "magnon_bandwidth_meV": null, "mean_spins_with_what_they_induce_μB": {"Ti1": 0.68, "Ti2": 0.46}, "chief_couplings": [{"pair": "Ti1–Ti1", "distance_Å": 2.82, "neighbours": 2, "J_meV": 29.2}, {"pair": "Ti1–Ti1", "distance_Å": 3.97, "neighbours": 2, "J_meV": -6.6}, {"pair": "Ti1–Ti2", "distance_Å": 2.82, "neighbours": 2, "J_meV": 18.7}, {"pair": "Ti1–Ti2", "distance_Å": 4.0, "neighbours": 1, "J_meV": -4.0}, {"pair": "Ti1–Ti2", "distance_Å": 5.64, "neighbours": 2, "J_meV": -2.7}, {"pair": "Ti1–Ti2", "distance_Å": 11.19, "neighbours": 2, "J_meV": 2.3}, {"pair": "Ti1–Ti2", "distance_Å": 11.19, "neighbours": 2, "J_meV": 0.0}, {"pair": "Ti2–Ti2", "distance_Å": 3.97, "neighbours": 2, "J_meV": -1.8}, {"pair": "Ti2–Ti2", "distance_Å": 3.97, "neighbours": 2, "J_meV": -0.6}]}, "structure": {"cell": {"a": 3.974, "b": 7.929, "c": 11.888}, "sites": [["Ti", "4e", 0, 0.25, 0.1659], ["Ti", "4e", 0, 0.25, 0.5025], ["Ta", "4e", 0, 0.25, 0.8313], ["Pt", "4a", 0, 0, 0], ["Pt", "8h", 0, 0.0047, 0.3339]], "relaxed_in": "r²SCAN", "starting_structure": "a calculated one from the Alexandria database"}, "ground_state": {"method": "r²SCAN", "program": "dft", "energy_above_hull_meV_per_atom": 22, "magnetic_order": "ferromagnetic", "kind_of_order_is_decided_in_this_method": false}, "notes_on_the_results": {"notes": ["In this calculation it is a metal.", "All of one atom's couplings add up to: Ti1 +71.9, Ti2 +32.8 meV. The model fades them out between 12 and 24 Å, and each sum is of the faded ones, though the chief couplings are given whole.", "Cooled in UppASD, the model ends in a spiral or canted state, 1.2 meV per spin below this order. That gain is 4.5% of the cooled state's energy. In that state the Ti1–Ti1 pairs at 2.82 Å that are parallel in this order have a mean cosine of +0.81, and the Ti1–Ti2 pairs at 2.82 Å that are parallel in this order have a mean cosine of +0.81.", "In a classical Monte Carlo (UppASD) the cooled state orders at 73 K, against 238 K in mean field. Since that state isn't the collinear order that was calculated, neither of its temperatures is given as a value. Couplings from small turns may not hold so far from the calculated order, so they suggest only that turning some spins would lower it. In one direction its order has next to no stiffness, since its layers or chains are hardly coupled or since couplings cancel, and a lone layer or chain of such spins never quite orders. So the Monte Carlo's figure is only an estimate: the temperature at which the order spreads across the finite sample that was simulated, or across one of its layers. Whether and where the real crystal orders would depend on its anisotropy and on quantum fluctuations, which are left out.", "The response is on a k-mesh of 675 points, with a smearing of 0.1 eV.", "A metal's distant couplings converge slowly. In our test on 142 metals of up to 16 atoms, by the force theorem, a k-mesh 1.5 times as fine, with the couplings faded out by 36 Å, changed the mean-field temperature by a median 1%. It changed those stiffnesses and magnon speeds that we would give as values by a median 3%, and one in ten by over 14%, and it reversed the order's stability against small turns in 9 of the metals.", "The remaining notes are on the crystal's structure and ground state.", "The magnetic order is undecided, since the lowest states are too close to rank with confidence."]}, "run_times": {"this_property": ["r²SCAN single point (12 atoms, 96 k-points, spin-polarised, light settings): 23 s on 4 vCPUs (Intel Xeon).", "r²SCAN single point with exchange couplings (12 atoms, 675 k-points, spin-polarised): 22 min on 16 vCPUs (Intel Xeon).", "UppASD, classical Heisenberg Monte Carlo temperature scan with the model's ground state (4 spins and 2,502 couplings per cell, supercells of some thousands of spins): 7.7 min on 4 vCPUs (Intel Xeon).", "Together these used 6.3 vCPU-hours."]}}